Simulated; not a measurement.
{"material": "amorphous SiO₂/largely crystalline HfO₂ with an oxide layer of 50% Ag and 50% Sn", "family": "dipole layers between amorphous silica and largely crystalline hafnia", "design": {"dopant": "Ag", "codopant": "Sn", "share": 50}, "added_cations_1e14_per_cm2": {"Ag": 3.63, "Sn": 3.63}, "method": "Learned potentials made this structure. NEP89 quenched the two films, and PET-MAD relaxed them, and then, with every mass set to 25 u, melted the middle of the stack at 5000 K, held it at 3200 K for 4.5 ps, cooled it to 1400 K in 9 ps and then to 100 K, and relaxed it. r²SCAN at 500 eV (PAW, Γ point, dipole correction) then relaxed it for up to 12 steps, towards 0.12 eV/Å. Atoms tagged 0 stayed where the potentials put them, and those tagged 2 moved as one body. The undoped stacks' and crystalline oxides' values were calculated beforehand in the DFT code, with the same PAW files. A threshold shift is the vacuum step of a blank, which is the same stack with a layer of HfO₂, less this stack's.", "check_against_measurements": "This method missed its check: for six elements, differences between mean shifts were 0.32 V off, where 0.25 was allowed and predicting no change gives 0.44. That supports a large change's direction, and not its size. The other quantities are unchecked. No measured shift was compared for Ag. No measured shift was compared for Sn.", "limits": "There is no silicon channel, gate metal or fixed charge, and the layer was put at the interface by hand. The potentials have no explicit long-range electrostatics. PET-MAD's energies favour large dipoles more than r²SCAN's do, so it probably exaggerates differences between layers. The slab's free faces can set its gap. The melt's height is fixed by an assumed volume for each oxide, which the added thickness mostly repeats.", "note": "This is one small glass. Its step scatters from glass to glass by 0.6 to 1.2 V, depending on the layer, so only the mean of many is a prediction. A state's shares are as the DFT code divides it among the atoms, and another division would give other shares.", "zero_of_the_shifts": "The blank only adds HfO₂ to HfO₂, which should shift nothing, yet its vacuum step lies 0.26 ± 0.05 V from that of the stack with no layer, for an unknown cause. So the zero of these shifts is unsure by about that much, and those from the blank were mostly more negative than the measured ones.", "threshold_shift_of_all_cells_V": {"mean": -0.548, "standard_error": 0.089, "cells": 108, "mean_from_the_stack_with_no_layer": -0.274}, "r2SCAN": {"vacuum_step_hafnia_less_silica_eV": -0.238, "slab_gap_eV": 2.43, "highest_filled_state_shares": {"Si": 0.01, "O": 0.45, "Hf": 0.01, "Sn": 0.0, "Ag": 0.53}, "lowest_empty_state_shares": {"Si": 0.04, "O": 0.56, "Hf": 0.02, "Sn": 0.28, "Ag": 0.11}, "threshold_shift_V": -1.595, "largest_force_left_eV_per_angstrom": 0.149, "dopants": {"Ag": {"effective_coordination_number": 2.96, "oxygen_bond_angstrom": 2.268, "share_of_its_oxygens_on_Si": 0.62, "share_of_its_oxygens_on_Hf": 0.46}, "Sn": {"effective_coordination_number": 5.16, "oxygen_bond_angstrom": 2.014, "share_of_its_oxygens_on_Si": 0.29, "share_of_its_oxygens_on_Hf": 0.65}}, "Si_O_Si_bridges": 42, "oxygens_on_one_Si": 12, "O_O_bonds": 0}, "structure_from_the_learned_potentials": {"cell_angstrom": [10.5, 10.5, 29.0], "elements": "Si O O O O Si O Si O O O O O O O O Si O O O O Si Si O Si Si Si Si O O O O O O O O O Si O O O Si Si O O O Si O Si Si Si Si O O Si O O O O O O O Si Si O O Si Si O Si O O Hf O O O Hf O O Hf O Hf Hf Hf O O O Hf Hf Hf O O O O O O O O O O O Hf O Hf Hf O O O Hf Hf O Hf O Hf O O O O O Hf Hf O O O O O Hf O O O O Hf Hf O Hf O O O O O O O Hf Hf O O Sn O Sn O Sn O Ag O O O O Ag Ag Sn Ag O", "tags": "111110011001101000000000011101110111111111001001100110110110101100000001212111111121211212121212122122221121111111212222212221112212211122221222111111111111111111", "positions_angstrom": [[1.174, 9.452, 11.522], [6.573, 4.3, 11.906], [9.451, 2.334, 15.766], [0.968, 7.919, 10.979], [4.233, 0.301, 10.613], [8.188, 0.898, 7.042], [1.486, 5.811, 5.393], [4.696, 0.76, 12.152], [0.846, 5.691, 12.334], [5.612, 6.841, 7.389], [10.018, 4.666, 8.652], [8.181, 3.367, 10.037], [6.66, 5.563, 9.584], [2.063, 1.444, 8.013], [8.627, 9.219, 10.679], [3.98, 1.221, 6.064], [5.26, 0.381, 6.635], [0.76, 6.857, 7.708], [5.217, 0.581, 8.235], [10.128, 4.132, 6.146], [8.543, 2.496, 7.368], [6.962, 6.324, 8.188], [1.515, 7.2, 6.302], [6.756, 0.891, 6.23], [4.861, 9.972, 9.344], [1.763, 6.541, 11.256], [9.393, 2.436, 10.589], [8.866, 3.581, 14.932], [9.312, 0.175, 6.068], [3.494, 1.43, 13.002], [7.954, 9.977, 13.253], [2.044, 3.553, 13.167], [3.102, 7.544, 6.516], [10.396, 9.986, 12.305], [5.912, 1.811, 12.356], [2.302, 9.408, 12.659], [6.214, 9.33, 9.934], [0.59, 4.083, 12.754], [1.528, 10.39, 10.238], [10.333, 1.722, 9.429], [5.517, 3.166, 9.668], [6.353, 3.189, 13.113], [1.259, 4.335, 6.106], [4.125, 8.691, 8.65], [1.744, 5.641, 9.905], [7.865, 5.227, 7.322], [2.407, 1.551, 6.383], [7.252, 9.6, 15.924], [8.191, 9.2, 14.697], [0.943, 5.465, 8.529], [9.067, 4.085, 7.401], [7.709, 9.158, 9.356], [7.767, 2.98, 13.869], [0.387, 9.993, 7.932], [8.838, 10.24, 11.947], [10.077, 4.213, 13.989], [1.448, 0.438, 5.687], [8.688, 1.265, 11.443], [5.299, 3.846, 14.153], [7.754, 7.709, 8.621], [10.422, 3.308, 11.506], [8.077, 10.421, 8.387], [6.671, 4.05, 10.259], [2.564, 2.258, 14.042], [0.643, 8.482, 5.749], [5.111, 9.277, 6.31], [0.287, 9.986, 6.309], [4.492, 8.036, 7.194], [2.027, 2.975, 5.649], [0.948, 0.635, 8.933], [1.867, 4.512, 7.609], [1.261, 1.393, 14.391], [8.436, 9.445, 22.069], [8.428, 7.49, 17.861], [4.556, 9.438, 23.555], [8.683, 9.399, 19.81], [2.117, 9.514, 18.109], [5.794, 8.084, 17.555], [3.337, 0.719, 18.118], [0.182, 0.677, 15.834], [4.692, 7.514, 14.326], [2.097, 5.899, 18.254], [0.602, 0.684, 23.166], [4.847, 7.732, 19.457], [7.321, 0.696, 21.785], [8.741, 5.932, 19.965], [5.982, 2.466, 19.774], [5.853, 0.691, 23.179], [7.434, 5.673, 17.466], [3.193, 5.929, 22.075], [3.367, 7.778, 17.912], [1.747, 9.431, 23.593], [8.723, 0.679, 17.875], [4.556, 5.933, 23.556], [3.453, 2.48, 19.978], [1.748, 5.929, 23.593], [0.719, 2.437, 19.812], [7.001, 5.945, 23.607], [1.751, 2.43, 23.592], [1.699, 9.68, 16.205], [4.606, 4.189, 21.591], [0.604, 7.682, 23.17], [4.602, 0.686, 21.594], [0.603, 4.182, 23.169], [4.923, 4.163, 19.467], [3.184, 2.724, 15.492], [4.559, 2.441, 23.548], [8.16, 7.606, 14.418], [10.04, 4.223, 19.516], [9.899, 7.594, 19.389], [9.708, 9.614, 15.152], [4.839, 0.638, 19.49], [6.052, 3.656, 17.442], [2.154, 2.478, 18.405], [9.849, 0.696, 21.582], [8.694, 2.335, 19.949], [9.853, 7.69, 21.586], [4.606, 7.681, 21.597], [9.806, 9.445, 23.54], [5.852, 4.191, 23.181], [8.439, 5.945, 22.074], [5.168, 9.827, 12.775], [7.324, 7.693, 21.789], [7.002, 2.443, 23.601], [6.998, 9.443, 23.598], [6.019, 9.376, 19.658], [7.355, 9.45, 17.969], [8.262, 4.848, 15.739], [2.075, 0.682, 21.778], [9.807, 5.94, 23.548], [0.994, 4.181, 17.943], [8.437, 2.446, 22.07], [3.192, 9.432, 22.076], [0.668, 9.461, 19.489], [10.02, 0.682, 19.469], [3.133, 5.797, 16.183], [9.85, 4.193, 21.585], [2.079, 7.68, 21.785], [7.323, 4.198, 21.79], [2.075, 4.181, 21.779], [0.842, 7.473, 17.836], [9.809, 2.441, 23.542], [5.854, 7.689, 23.183], [3.191, 2.433, 22.071], [3.473, 5.94, 19.86], [0.721, 5.925, 19.768], [3.915, 8.358, 12.804], [3.28, 6.804, 11.745], [7.417, 2.304, 18.275], [5.802, 5.798, 16.172], [4.498, 7.309, 16.244], [8.503, 4.072, 18.166], [0.657, 7.728, 15.553], [6.186, 0.707, 17.943], [5.974, 5.881, 19.085], [3.488, 9.371, 19.919], [3.558, 4.034, 17.959], [3.781, 3.73, 8.71], [6.724, 6.032, 13.75], [4.52, 4.138, 16.021], [9.72, 6.76, 13.393], [0.831, 0.984, 17.776]]}, "structure_after_r2SCAN": {"cell_angstrom": [10.5, 10.5, 29.0], "elements": "Si O O O O Si O Si O O O O O O O O Si O O O O Si Si O Si Si Si Si O O O O O O O O O Si O O O Si Si O O O Si O Si Si Si Si O O Si O O O O O O O Si Si O O Si Si O Si O O Hf O O O Hf O O Hf O Hf Hf Hf O O O Hf Hf Hf O O O O O O O O O O O Hf O Hf Hf O O O Hf Hf O Hf O Hf O O O O O Hf Hf O O O O O Hf O O O O Hf Hf O Hf O O O O O O O Hf Hf O O Sn O Sn O Sn O Ag O O O O Ag Ag Sn Ag O", "tags": "111110011001101000000000011101110111111111001001100110110110101100000001212111111121211212121212122122221121111111212222212221112212211122221222111111111111111111", "positions_angstrom": [[1.143, 9.36, 11.511], [6.495, 4.122, 11.789], [9.294, 1.911, 15.593], [0.921, 7.801, 11.012], [4.147, 0.231, 10.577], [8.188, 0.898, 7.042], [1.486, 5.811, 5.393], [4.683, 0.568, 12.104], [0.965, 5.514, 12.37], [5.612, 6.841, 7.389], [10.018, 4.666, 8.652], [8.212, 3.358, 9.979], [6.671, 5.547, 9.578], [2.063, 1.444, 8.013], [8.644, 9.216, 10.645], [3.98, 1.221, 6.064], [5.26, 0.381, 6.635], [0.76, 6.857, 7.708], [5.217, 0.581, 8.235], [10.128, 4.132, 6.146], [8.543, 2.496, 7.368], [6.962, 6.324, 8.188], [1.515, 7.2, 6.302], [6.756, 0.891, 6.23], [4.861, 9.972, 9.344], [1.774, 6.443, 11.266], [9.421, 2.431, 10.53], [8.884, 3.273, 14.822], [9.312, 0.175, 6.068], [3.5, 1.158, 13.006], [7.884, 10.06, 13.182], [2.061, 3.247, 13.166], [3.102, 7.544, 6.516], [10.37, 9.92, 12.296], [5.923, 1.594, 12.163], [2.295, 9.281, 12.618], [6.22, 9.347, 9.925], [0.668, 3.895, 12.73], [1.466, 10.33, 10.235], [10.332, 1.727, 9.356], [5.59, 3.133, 9.426], [6.314, 2.964, 12.946], [1.259, 4.335, 6.106], [4.125, 8.691, 8.65], [1.746, 5.588, 9.896], [7.865, 5.227, 7.322], [2.407, 1.551, 6.383], [7.079, 8.936, 15.649], [8.002, 8.883, 14.349], [0.943, 5.465, 8.529], [9.067, 4.085, 7.401], [7.707, 9.159, 9.345], [7.715, 2.856, 13.742], [0.387, 9.993, 7.932], [8.834, 10.239, 11.906], [10.126, 3.897, 13.928], [1.448, 0.438, 5.687], [8.738, 1.267, 11.401], [5.139, 3.438, 13.932], [7.754, 7.709, 8.621], [10.502, 3.278, 11.395], [8.077, 10.421, 8.387], [6.683, 3.996, 10.157], [2.481, 1.895, 14.017], [0.643, 8.482, 5.749], [5.111, 9.277, 6.31], [0.287, 9.986, 6.309], [4.492, 8.036, 7.194], [2.027, 2.975, 5.649], [0.948, 0.635, 8.933], [1.867, 4.512, 7.609], [1.155, 1.054, 14.313], [8.504, 8.791, 21.744], [8.67, 6.98, 17.526], [4.624, 8.784, 23.23], [8.764, 8.797, 19.504], [2.141, 8.895, 17.674], [6.068, 7.237, 17.402], [3.428, 0.059, 17.746], [0.023, 0.147, 15.646], [4.748, 7.316, 14.236], [2.203, 5.254, 17.941], [0.67, 0.03, 22.841], [4.898, 7.122, 19.201], [7.389, 0.042, 21.461], [8.779, 5.351, 19.561], [6.099, 1.804, 19.482], [5.921, 0.037, 22.855], [7.554, 5.221, 17.429], [3.261, 5.276, 21.75], [3.536, 7.29, 17.564], [1.815, 8.778, 23.268], [8.871, 0.001, 17.468], [4.624, 5.279, 23.232], [3.545, 1.794, 19.638], [1.816, 5.275, 23.269], [0.827, 1.82, 19.486], [7.069, 5.291, 23.282], [1.819, 1.776, 23.268], [1.47, 9.084, 15.87], [4.674, 3.535, 21.267], [0.672, 7.028, 22.846], [4.67, 0.032, 21.269], [0.671, 3.528, 22.844], [5.034, 3.469, 19.208], [3.136, 2.214, 15.485], [4.627, 1.787, 23.224], [7.913, 7.503, 13.522], [10.142, 3.573, 19.185], [10.062, 6.993, 19.097], [9.523, 9.108, 14.902], [4.894, 0.003, 19.168], [6.086, 2.954, 17.151], [2.265, 1.853, 18.042], [9.917, 0.042, 21.257], [8.778, 1.645, 19.6], [9.921, 7.036, 21.262], [4.674, 7.027, 21.272], [9.874, 8.791, 23.215], [5.92, 3.538, 22.857], [8.507, 5.291, 21.75], [5.192, 9.623, 12.651], [7.392, 7.039, 21.464], [7.07, 1.789, 23.277], [7.066, 8.789, 23.274], [6.091, 8.766, 19.348], [7.434, 8.823, 17.708], [8.447, 4.581, 15.671], [2.143, 0.028, 21.453], [9.875, 5.286, 23.223], [1.078, 3.561, 17.618], [8.505, 1.792, 21.746], [3.26, 8.778, 21.751], [0.761, 8.84, 19.137], [10.119, 0.058, 19.156], [3.278, 5.218, 15.957], [9.918, 3.539, 21.261], [2.147, 7.026, 21.46], [7.391, 3.544, 21.466], [2.143, 3.527, 21.455], [1.012, 6.863, 17.54], [9.877, 1.787, 23.217], [5.922, 7.035, 22.859], [3.259, 1.779, 21.746], [3.522, 5.379, 19.543], [0.783, 5.281, 19.448], [3.89, 8.217, 12.811], [3.3, 6.717, 11.682], [7.518, 1.675, 17.919], [5.944, 5.165, 15.958], [4.68, 6.683, 16.032], [8.529, 3.456, 17.942], [-0.09, 7.028, 15.535], [6.304, 0.079, 17.659], [6.05, 5.188, 18.931], [3.563, 8.743, 19.627], [3.635, 3.473, 17.742], [3.777, 3.703, 8.652], [6.816, 5.659, 13.762], [4.6, 3.57, 15.846], [9.622, 6.573, 12.936], [0.903, 0.409, 17.473]]}, "run_times": ["melt and quench of 2 cells with the learned potential PET-MAD, 64 runs (162 atoms): 2,588 to 4,811 s each on 4 vCPUs (AMD EPYC, Intel Xeon).", "r²SCAN relaxation, 127 runs (162 atoms): 123 to 1,212 s each on 16 vCPUs (AMD EPYC, Intel Xeon).", "HSE06 single point, 3 runs (162 atoms): 427 to 565 s each on 16 vCPUs (AMD EPYC)."]}